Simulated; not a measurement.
{"formula": "Pr9Ga4", "space_group": "I4/m", "property": "surface energy and work function", "of": {"face": "(1 1 0)", "termination": "Pr, with Ga at 1.02 Å beneath it as cut"}, "method": {"name": "r²SCAN on a slab", "program": "our DFT code", "known_error": "In our r²SCAN tests, work functions were 0.2 eV too low on average and up to 0.7 (37 faces of 16 crystals), and five elements' mean surface energies within 21% of measurement; compounds' are untested."}, "notes": ["The surface stress is rough: in our test on one face of a metal, it went from 0.8 to 1.9 N/m with the mesh and the thickness.", "The cut breaks 17.7 Pr–Pr (3.64 to 3.90 Å) and 13.3 Pr–Ga (3.10 to 3.39 Å) bonds per nm², for the two new faces together.", "The slab is bare and stoichiometric. A learned potential (PET-OMat) chose its cut and starting positions, from which r²SCAN relaxed it. A reconstruction may have been missed, and no other thickness was tried.", "The remaining notes are on the crystal's structure and ground state.", "Pr is calculated as trivalent, with its 4f electrons held in the core, so their moment and levels are left out. Its PAW file is pslibrary's, regenerated with an added f projector that was set by agreement with VASP."], "structure": {"cell": {"a": 12.21, "c": 5.225}, "sites": [["Pr", "2a", 0, 0, 0], ["Pr", "8h", 0.0928, 0.3698, 0], ["Pr", "8h", 0.3149, 0.6141, 0], ["Ga", "8h", 0.1137, 0.7695, 0]], "relaxed_in": "r²SCAN", "starting_structure": "a calculated one from the Materials Project", "slab": {"atoms": 26, "thickness_A": 17.3, "surface_cell": {"a": 5.22, "b": 9.02, "gamma": 73.2}}}, "values": {"surface_energy_J_per_m2": 1.03, "work_function_eV": 3.03, "tensile_surface_stress_averaged_over_directions_N_per_m": 0.5, "outer_atoms_move_out_from_slab_middle_A": {"Pr": -0.2}}, "ground_state": {"method": "r²SCAN", "program": "our DFT code", "energy_above_hull_meV_per_atom": 4, "magnetic_order_without_4f_moments": "none"}, "notes_on_the_results": {"notes": ["Another cut of this face gives 1.02 J/m², as the mean of its two sides.", "Another cut of this face gives 1.01 J/m², as the mean of its two sides."]}, "run_times": {"this_property": ["The learned potential PET-OMat, first guess at the structure, which DFT may not use (13 atoms): 9 s on 4 vCPUs (AMD EPYC).", "The learned potential PET-OMat, screening and relaxations of candidate slabs, 3 runs (at most 112 atoms): from 50 s (1 face) to 4.7 min (13 faces) on 16 vCPUs, summing to 6.3 min.", "Our DFT code, r²SCAN relaxation in a fixed cell, 6 runs (cell with vacuum): from 56 s (26 atoms, 28 k-points, 6 steps) to 5.2 min (52 atoms, 16 k-points, 8 steps) on 16 vCPUs, summing to 12 min.", "Our DFT code, r²SCAN single point, 11 runs: from 23 s (13 atoms, 625 k-points) to 3.5 min (52 atoms, 36 k-points, cell with vacuum) on 16 vCPUs, summing to 14 min.", "Together these used 8.6 vCPU-hours.", "These runs were for 6 cuts of its faces together."]}}